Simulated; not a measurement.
{"formula": "Cu2FeGeS4", "space_group": "I-4", "property": "altermagnetism and spin splitting", "method": {"name": "r²SCAN", "program": "dft", "known_error": "Its classing of a given order agreed with a second analysis for all 137 antiferromagnets in our tests, so it is as sure as the calculated order and structure."}, "notes": ["These values belong to the calculated collinear order, which may well not be the real one, and another order would have others.", "In the calculated order, spins are opposed in half of the Fe–Fe pairs at 5.26 Å and in half at 6.50 Å. The real crystal's pattern can be another.", "The remaining notes are on the crystal's structure and ground state.", "r²SCAN can choose the wrong magnetic order, or give one to a crystal that really has none."], "caution": "The crystal's structure or ground state is in some doubt; see the notes after the results.", "structure": {"cell": {"a": 5.264, "c": 10.653}, "sites": [["Cu", "2a", 0, 0, 0], ["Cu", "2c", 0, 0.5, 0.25], ["Fe", "2b", 0, 0, 0.5], ["Ge", "2d", 0, 0.5, 0.75], ["S", "8g", 0.2485, 0.2543, 0.6264]], "relaxed_in": "r²SCAN", "starting_structure": "a calculated one from the Alexandria database"}, "values": {"is_altermagnet": false, "largest_spin_moment_within_a_sphere_μB": 3.19}, "measured": ["Measured on Cu2FeGeS4 (I-42m): ordered moment 3.5 μB (for Fe, give or take 0.3, at 4.2 K, by neutron diffraction, on a powder)."], "ground_state": {"method": "r²SCAN", "program": "dft", "energy_above_hull_meV_per_atom": 0, "magnetic_order": "antiferromagnetic"}, "notes_on_the_results": {"notes": ["It isn't an altermagnet, since a translation takes one spin's atoms to the other's, which makes the two spins' bands the same at every k-point. None of the orders that were searched is one.", "The remaining notes are on the crystal's structure and ground state.", "Without a U, the gap in r²SCAN of a compound with moments on an open d shell can be several times too narrow."]}}